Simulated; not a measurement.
{"formula": "C15H15FN2O2", "space_group": "P-1", "property": "orbital make-up of the electronic states", "method": {"name": "r²SCAN+rVV10, with Löwdin's projections of the states", "program": "our DFT code", "known_error": "In our tests on 61 crystals, our DFT code and VASP agreed within 0.05 eV on a centre and 1 point on a share nine times in ten, but another choice of orbitals often changes a share by 10 to 60% of itself, and typically moves a centre by 0.1 eV, or by 0.3 for an early metal's d and 0.7 for a metal's p."}, "notes": ["Our DFT code projects the states on free atoms' orbitals, made orthogonal by Löwdin's method, and our own script averages over energy, so counts and shares are approximate.", "A shell's centre is the mean energy of the middle 80% of its filled states, over all its element's atoms, and its marks are the means around their 10% and 90% points. Its count includes its share of the bonds, so a formally empty shell has one too.", "What a shell has below the lowest energy that is counted, as in the 2s bands of N, O and F, is left out, so its count can be short.", "Energies are from the valence-band top, and states are counted down to −12 eV. A shell may have gaps between its marks, so its centre is a mean and needn't be a level. Weight in a distant band can pull a mark far out, and the centre too.", "The shares of the highest filled and the lowest empty state are means over any states that are degenerate with them. Those within 0.3 eV can differ, since a flatter band nearby can outweigh that state.", "The rest of the states lies in shells that aren't named, such as most elements' outer s, or in no orbital, as between the atoms.", "The remaining notes are on the crystal's structure and ground state.", "In a crystal of molecules, the gap in r²SCAN+rVV10 was typically 35 to 45% narrower than by G₀W₀ in our tests."], "structure": {"cell": {"a": 6.904, "b": 8.38, "c": 11.544, "alpha": 91.02, "beta": 109.09, "gamma": 92.37}, "sites": [["C", "2i", 0.0183, 0.1807, 0.3381], ["C", "2i", 0.0485, 0.0464, 0.259], ["C", "2i", 0.0879, 0.0897, 0.7171], ["C", "2i", 0.1467, 0.2308, 0.8058], ["C", "2i", 0.1416, 0.3267, 0.3701], ["C", "2i", 0.1568, 0.845, 0.6323], ["C", "2i", 0.1539, 0.2234, 0.9278], ["C", "2i", 0.1913, 0.378, 0.7628], ["C", "2i", 0.202, 0.3588, 0.0053], ["C", "2i", 0.2424, 0.514, 0.839], ["C", "2i", 0.2455, 0.5017, 0.9588], ["C", "2i", 0.27, 0.9986, 0.698], ["C", "2i", 0.3708, 0.0868, 0.6244], ["C", "2i", 0.3765, 0.501, 0.3207], ["C", "2i", 0.4342, 0.9588, 0.82], ["H", "2i", 0.0039, 0.1342, 0.6268], ["H", "2i", 0.0016, 0.0773, 0.162], ["H", "2i", 0.1188, 0.1114, 0.9639], ["H", "2i", 0.1826, 0.3871, 0.6675], ["H", "2i", 0.1647, 0.6463, 0.5292], ["H", "2i", 0.2075, 0.0121, 0.285], ["H", "2i", 0.2023, 0.3533, 0.0989], ["H", "2i", 0.277, 0.6281, 0.806], ["H", "2i", 0.2667, 0.5941, 0.3096], ["H", "2i", 0.3629, 0.7884, 0.5453], ["H", "2i", 0.3602, 0.9018, 0.8799], ["H", "2i", 0.4465, 0.507, 0.2492], ["H", "2i", 0.4946, 0.5154, 0.4102], ["H", "2i", 0.5179, 0.068, 0.8661], ["H", "2i", 0.4582, 0.123, 0.1968], ["O", "2i", 0.1298, 0.428, 0.4452], ["O", "2i", 0.2723, 0.3459, 0.3054], ["N", "2i", 0.2397, 0.7506, 0.5687], ["N", "2i", 0.4568, 0.1536, 0.5678], ["F", "2i", 0.2916, 0.635, 0.0324]], "relaxed_in": "r²SCAN+rVV10", "starting_structure": "a measured one from the Crystallography Open Database"}, "values": {"filled_shells": {"C 2p": {"electrons_per_atom": 2.7, "centre_eV": -5.26, "lower_mark_eV": -9.5, "upper_mark_eV": -1.8}, "H 1s": {"electrons_per_atom": 0.6, "centre_eV": -5.81, "lower_mark_eV": -9.8, "upper_mark_eV": -3.1}, "O 2p": {"electrons_per_atom": 4.4, "centre_eV": -4.05, "lower_mark_eV": -7.8, "upper_mark_eV": -1.3}, "N 2p": {"electrons_per_atom": 3.8, "centre_eV": -4.91, "lower_mark_eV": -9.0, "upper_mark_eV": -1.8}, "F 2p": {"electrons_per_atom": 5.3, "centre_eV": -6.16, "lower_mark_eV": -9.3, "upper_mark_eV": -3.3}}, "shares_within_0.3_eV_of_the_valence_band_top_percent": {"C 2p": 53, "N 2p": 29, "O 2p": 11, "H 1s": 6, "the rest": 2}, "shares_within_0.3_eV_of_the_conduction_band_bottom_percent": {"C 2p": 71, "O 2p": 10, "N 2p": 10, "H 1s": 2, "the rest": 7}, "shares_of_the_highest_filled_state_percent": {"C 2p": 54, "N 2p": 28, "O 2p": 11, "H 1s": 5, "the rest": 2}, "shares_of_the_lowest_empty_state_percent": {"C 2p": 62, "O 2p": 15, "N 2p": 13, "H 1s": 2, "the rest": 8}}, "ground_state": {"method": "r²SCAN+rVV10", "program": "our DFT code", "energy_above_hull_meV_per_atom": 229, "magnetic_order": "none"}, "notes_on_the_results": {"notes": ["The remaining notes are on the crystal's structure and ground state.", "Its volume ends 5% smaller than in the measured structure from which it began. The calculation leaves out thermal and zero-point expansion."]}, "run_times": {"this_property": ["Our DFT code, r²SCAN+rVV10 single point with density of states (70 atoms, 36 k-points, 315-point k-mesh for the density of states): 3.2 min on 16 vCPUs (Intel Xeon)."]}}